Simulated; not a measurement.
{"formula": "In", "space_group": "I4/mmm", "property": "the elastic constants, and the bulk, shear and Young's moduli", "method": {"name": "small strains, starting from the crystal as relaxed in BLYP", "program": "our DFT code", "run_in": "BLYP", "as_run": ["Our DFT code strained the relaxed crystal, in BLYP."], "by_quantity": ["elastic constant C₁₁, elastic constant C₁₂, elastic constant C₁₃, elastic constant C₃₃, elastic constant C₄₄, elastic constant C₆₆: BLYP; from a calculation that gave no moduli"], "in_general": "The cell is strained slightly along each independent direction, its atoms are relaxed, and the elastic constants are read from the stresses, in the ground state's own method and magnetic order. The moduli are Hill's means for a dense polycrystal at 0 K. They say how a perfect crystal gives at first, and nothing of when it yields or breaks. Our DFT code, VASP or ABINIT gives the forces and stresses, and our own scripts fit the constants to them. Outside our DFT code they also relax the atoms, and they correct VASP's stress for its cutoff."}, "notes": ["Our DFT code strained the relaxed crystal, in BLYP."], "caution": "Some of these results are doubtful; see the notes after them.", "values": {"bulk_modulus_in_GPa": null, "shear_modulus_in_GPa": null, "Young's_modulus_in_GPa": null}, "structure": {"cell": {"a": 3.396, "c": 5.374}, "sites": [["In", "2a", 0, 0, 0]], "relaxed_in": "BLYP", "starting_structure": "a measured one from the Crystallography Open Database"}, "notes_on_the_results": {"notes": ["Elastic constants in GPa (atoms relaxed under strains of about 2%, x along a and y in the plane of a and b): C₁₁ = 31.9, C₁₂ = 18.2, C₁₃ = 21.9, C₃₃ = 23.0, C₄₄ = 0.5, C₆₆ = 2.8.", "Hill's mean would give a bulk modulus of 23.0 GPa and a shear modulus of 1.6 GPa. Those may be far off, and don't count as results, since the strain ε₄ costs too little to tell whether the crystal is mechanically stable."]}, "run_times": {"this_calculation": ["Our DFT code, BLYP relaxation in a fixed cell for the elastic constants, 2 runs (1 atom, 24×24×24 k-mesh, 1 step): 7 s each on 16 vCPUs (Intel Xeon).", "Our DFT code, BLYP relaxation in a fixed cell for the elastic constants, 2 runs (1 atom, 24×24×24 k-mesh, 1 step): 12 to 24 s each on 4 vCPUs (Intel Xeon).", "Together these used 6.1 vCPU-minutes."]}}